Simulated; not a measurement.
{"formula": "LiTiCoH6", "space_group": "F-43m", "property": "magnetic ground state among collinear orders", "method": {"name": "r²SCAN", "program": "dft", "known_error": "On insulators without a U in our tests, it told rightly whether a magnet has a net moment or is an antiferromagnet in 124 of 135, missed measured ordered moments by 0.4 μB on average, and gave an order to 9 of 22 that really have none. Its competing phases and elements may have used any of our builds. Put on one zero, their energies agreed within 0.13 meV per atom in nine of ten, but about one magnetic run in fifty ended in another state."}, "notes": ["The moments are spins alone, and a site's is that within a sphere whose radius is about 0.4 of its atom's shortest bond.", "r²SCAN puts the magnetic metals Cr, Fe and Co too low in energy beside many of their compounds, so this crystal's energy above the hull may be too high."], "caution": "Some of these results are doubtful; see the notes after them.", "structure": {"cell": {"a": 6.21}, "sites": [["Li", "4a", 0, 0, 0], ["Ti", "4b", 0.5, 0.5, 0.5], ["Co", "4c", 0.25, 0.25, 0.25], ["H", "24g", 0.4989, 0.25, 0.25]], "relaxed_in": "r²SCAN", "starting_structure": "a calculated one, made by putting other elements into a structure from the Materials Project or the Crystallography Open Database and relaxing it with the learned potential PET-OMat"}, "values": {"magnetic_order": "ferromagnetic", "kind_of_order_is_decided_in_this_method": true, "net_moment_μB_per_formula_unit": 2.0, "magnetisation_T": 0.39, "site_moments_μB": {"Ti": 0.99, "Co": 0.62}, "list_of_orders": [{"order": "parallel spins", "energy_meV_per_magnetic_atom": 0}, {"order": "spins opposed in 1/4 of the Co–Ti pairs at 2.69 Å and 3/4 at 5.15 Å", "energy_meV_per_magnetic_atom": 50}, {"order": "spins opposed in 1/4 of the Co–Ti pairs at 2.69 Å and 7/12 at 5.15 Å", "energy_meV_per_magnetic_atom": 61}, {"order": "spins opposed in half of the Co–Ti pairs at 2.69 Å and half at 5.15 Å (0.3 μB on Co)", "energy_meV_per_magnetic_atom": 104}]}, "ground_state": {"method": "r²SCAN", "program": "dft", "energy_above_hull_meV_per_atom": 46}, "notes_on_the_results": {"notes": ["By their coarse meshes of k-points, the list's energies can be several meV off.", "This is the lowest state found from nine collinear starts. The list's distances and energies, per Ti or Co atom, are from rougher runs with fewer k-points, on the structure relaxed from parallel spins. With the two compared states relaxed and with the full k-points, the best other state lies 35 meV per Ti or Co atom higher. The list leaves out the state without moments, which lies at +216.", "Calculated moments can open a gap as narrow as this crystal's in one that is really a metal, as r²SCAN's do in TaSe₂, though a real gap may also be wider."]}}